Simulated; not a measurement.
{"formula": "CsNbO3", "space_group": "P2_1/c", "property": "lattice thermal conductivity", "of": {"temperature_K": 600}, "method": {"name": "the phonons' Boltzmann equation with three-phonon, four-phonon and isotope scattering, and wave-like tunnelling between branches, on forces from r²SCAN", "program": "The DFT code, phono3py 4.13 and FourPhonon 1.3, with our own scripts for the force constants", "known_error": "In our test of r²SCAN near 300 K on 7 crystals with such strongly damped phonons, it was typically a factor of 1.4 from the measured value, and mostly too low."}, "notes": ["The conductivity is a mean over directions, for the perfect lattice as it is at 0 K, whether or not that survives to this temperature.", "The force constants were fitted to the forces in 70 randomly displaced supercells, with Born charges found by perturbation theory with r²SCAN.", "The strongest bonds set the cubic forces' share, which says little of a loosely held atom.", "The carriers' medians are weighted by the heat that each mode carries, and that of the free path needn't be the product of the other two. These medians follow whichever modes still carry the heat, so more scattering can raise them.", "The carriers' speed along a direction is only its part that way, and the figures that name no direction are of the mean.", "Branches are counted from the lowest at each wavevector.", "The phonons' mesh has 105 wavevectors, and a listed mode's share of the heat is that of all its equivalent wavevectors together. The modes nearest Γ also stand for the longer waves that the mesh misses, so their shares, and those of the lowest frequencies, depend on the mesh. The four-phonon rates are sampled at random, so the lifetime and share of a mode that is scattered mostly that way can be far off.", "Tunnelling between branches is in the conductivity, and is left out of the shares of the heat and of the medians.", "An element's sites are numbered in the order in which the structure lists them.", "Wavevectors q are in the reciprocal axes of the conventional cell.", "The remaining notes are on the crystal's structure and ground state.", "In a wide-gap oxide of Ti, V, Nb, Ta, Mo or W, the gap in r²SCAN is typically 0 to 15% below the measured edge of absorption, by our tests."], "caution": "Some of these results are doubtful; see the notes after them.", "structure": {"cell": {"a": 5.13, "b": 16.032, "c": 9.248, "beta": 93.16}, "sites": [["Cs", "4e", 0.0944, 0.2419, 0.2066], ["Cs", "4e", 0.3845, 0.6067, 0.0123], ["Nb", "4e", 0.0288, 0.5018, 0.3151], ["Nb", "4e", 0.4608, 0.6042, 0.5528], ["O", "4e", 0.108, 0.0442, 0.3504], ["O", "4e", 0.1712, 0.608, 0.6739], ["O", "4e", 0.2492, 0.0354, 0.0403], ["O", "4e", 0.2491, 0.5998, 0.3696], ["O", "4e", 0.3223, 0.0648, 0.766], ["O", "4e", 0.4392, 0.2109, 0.9563]], "relaxed_in": "r²SCAN", "starting_structure": "a measured one from the Crystallography Open Database"}, "values": {"conductivity_W_per_m_K": 0.67, "conductivity_by_axis_W_per_m_K": {"a": 1.0, "b": 0.5, "c": 0.46}, "isotopically_pure_conductivity_W_per_m_K": 0.67, "conductivity_in_100_nm_grains_W_per_m_K": 0.66, "conductivity_by_axis_within_one_100_nm_grain_W_per_m_K": {"a": 1.0, "b": 0.49, "c": 0.45}, "frequency_below_which_heat_is_carried_in_100_nm_grains_cm-1": {"50%": 64, "90%": 646}, "percent_of_heat_by_the_lowest_three_branches_in_100_nm_grains": 29, "lattice_thermal_diffusivity_mm2_per_s": 0.33, "isochoric_heat_capacity_MJ_per_m3_K": 2.04, "heat_carriers": {"median_free_path_nm": 1.2, "median_speed_km_per_s": 1.4, "median_lifetime_ps": 1.6, "percent_of_heat_capacity_that_carries_half_the_heat": 4.6}, "heat_carriers_along_the_best_direction": {"median_speed_km_per_s": 1.2, "median_lifetime_ps": 0.49, "percent_of_heat_capacity_that_carries_half_the_heat": 4.4}, "heat_carriers_along_the_worst_direction": {"median_speed_km_per_s": 0.97, "median_lifetime_ps": 2.5, "percent_of_heat_capacity_that_carries_half_the_heat": 0.56}, "frequency_below_which_heat_is_carried_cm-1": {"50%": 59, "90%": 639}, "percent_of_heat_by_frequency_cm-1": {"0 to 100": 59, "100 to 200": 10, "200 to 300": 5, "300 to 400": 9, "400 to 500": 1, "500 to 600": 4, "600 to 700": 7, "over 700": 4}, "percent_of_heat_by_branch": {"1": 12, "2": 14, "3": 5, "4": 3, "5": 3, "6": 2, "7 to 120": 60}, "modes_that_carry_the_most_heat": [{"branch": 2, "at": "q = (0, 1/3, 0)", "equivalent_wavevectors": 2, "frequency_cm-1": 13, "speed_km_per_s": 1.8, "lifetime_ps": 13, "percent_of_heat": 2.6}, {"branch": 2, "at": "q = (0, 0, 1/5)", "equivalent_wavevectors": 2, "frequency_cm-1": 13, "speed_km_per_s": 1.9, "lifetime_ps": 11, "percent_of_heat": 2.2}, {"branch": 1, "at": "q = (0, 1/3, 1/5)", "equivalent_wavevectors": 4, "frequency_cm-1": 16, "speed_km_per_s": 1.7, "lifetime_ps": 6.6, "percent_of_heat": 2.0}, {"branch": 1, "at": "q = (0, 0, 1/5)", "equivalent_wavevectors": 2, "frequency_cm-1": 12, "speed_km_per_s": 2.2, "lifetime_ps": 6.9, "percent_of_heat": 1.9}, {"branch": 3, "at": "q = (0, 0, 1/5)", "equivalent_wavevectors": 2, "frequency_cm-1": 20, "speed_km_per_s": 2.4, "lifetime_ps": 5.0, "percent_of_heat": 1.7}, {"branch": 8, "at": "q = (1/7, 1/3, 0)", "equivalent_wavevectors": 4, "frequency_cm-1": 42, "speed_km_per_s": 2.2, "lifetime_ps": 2.7, "percent_of_heat": 1.6}, {"branch": 1, "at": "q = (0, 1/3, 0)", "equivalent_wavevectors": 2, "frequency_cm-1": 10, "speed_km_per_s": 1.4, "lifetime_ps": 14, "percent_of_heat": 1.6}, {"branch": 2, "at": "q = (1/7, 1/3, 0)", "equivalent_wavevectors": 4, "frequency_cm-1": 22, "speed_km_per_s": 1.7, "lifetime_ps": 4.4, "percent_of_heat": 1.5}], "heat_capacity_weighted_anharmonic_linewidth_percent_of_frequency": 7.5, "cubic_forces_at_classical_thermal_displacements_percent_of_harmonic": 22, "four_phonon_percent_of_heat_carrying_phonons_scattering": 17, "tunnelling_percent_of_conductivity": 56}, "ground_state": {"method": "r²SCAN", "program": "dft", "energy_above_hull_meV_per_atom": 0, "magnetic_order": "none"}, "notes_on_the_results": {"notes": ["The conductivity would be 10% higher without four-phonon scattering, and 1% lower in the relaxation-time approximation.", "Our own correction for the longest sound waves, which phono3py's mesh samples poorly, gives 5% of the conductivity.", "The grains' walls are taken to scatter every phonon. The conductivity in grains includes 0.38 W/(m K) of tunnelling, which was calculated again with the walls' scattering added to the modes' widths. The values by axis within one grain include tunnelling.", "Tunnelling isn't calculated again for the mean values without four-phonon scattering and with one isotope of each element, but is held at 0.37 W/(m K).", "By the fitted force constants, the lowest optical mode at Γ is 20 cm⁻¹, with 44% of its kinetic energy on Cs (27% on Cs2 and 17% on Cs1), 37% on Nb (19% on Nb1 and 18% on Nb2) and 19% on O; and the lowest mode of the waves that double the cell, at q = (0, 1/2, 0), is 14 cm⁻¹, moving the atoms mostly along a, with 50% of its kinetic energy on Cs (26% on Cs2 and 24% on Cs1), 33% on Nb (17% on Nb1 and 16% on Nb2) and 17% on O. Under 40 cm⁻¹ the fit can be off by tens of cm⁻¹, and can hide a weak instability. A mode can be low because its atoms are heavy, so these shares needn't show which atom is held most loosely.", "At 600 K its phonons are strongly damped. Heat then also shifts their frequencies, which is left out, and can change the value by a third or more.", "A separate calculation of its harmonic spectrum, by frozen waves, found no imaginary mode at its own wavevectors."]}, "run_times": {"this_property": ["Drawing of randomly displaced supercells: 4 s on 4 vCPUs (AMD EPYC).", "r²SCAN single point, 74 runs: from 11 s (120 atoms, 2 k-points) to 3.0 min (200 atoms, 2 k-points) on 16 vCPUs, summing to 46 min.", "r²SCAN DFPT permittivity and Born charges with their ground state (40 atoms, 12 k-points, further k-points of its own for the field's response): 24 s on 16 vCPUs (AMD EPYC).", "phono3py and FourPhonon, phonon Boltzmann transport with three-phonon scattering and randomly sampled four-phonon processes, after a fit of force constants to given forces (40 atoms, 105 three-phonon q-points): 16 min on 16 vCPUs (AMD EPYC).", "Together these used 17 vCPU-hours."]}}